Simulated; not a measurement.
{"formula": "ZrO2", "space_group": "C2/m", "property": "band gap", "method": {"name": "HSE06, without phonons or spin–orbit coupling, but for the values that name the coupling", "program": "dft", "known_error": "In our tests on crystals other than halides to which it gave 4 to 6 eV, HSE06 missed 14 measured band gaps by 0.4 eV on average, nearly always too narrow, and 28 edges of absorption by as much, either way."}, "notes": ["Coordinates of k are in the reciprocal axes of the conventional cell."], "values": {"band_gap_eV": 5.67, "gap_type": "indirect", "valence_top_at": "Γ", "conduction_bottom_at": "zone-boundary point k = (0, 1, 0)", "least_direct_gap_eV": 6.1, "least_direct_gap_at": "zone-boundary point k = (0, 1, 0)", "band_gap_with_spin_orbit_eV": 5.67}, "measured": ["Measured on ZrO2 (phase not stated): band gap 5.8 eV (indirect).", "Measured on ZrO2 (phase not stated): band gap 5.8 eV (gate oxide).", "Measured on ZrO2 (monoclinic, P21/c): smallest direct gap 5.3 eV (electron energy loss spectroscopy)."], "structure": {"cell": {"a": 6.146, "b": 8.927, "c": 5.739, "beta": 121.58}, "sites": [["Zr", "2a", 0, 0, 0], ["Zr", "4h", 0, 0.1827, 0.5], ["O", "4i", 0.1734, 0, 0.7692], ["O", "8j", 0.2039, 0.1705, 0.2866]], "relaxed_in": "r²SCAN", "starting_structure": "a calculated one from the Alexandria database"}, "ground_state": {"method": "r²SCAN", "program": "dft", "energy_above_hull_meV_per_atom": 128, "band_gap_eV": 4.59, "magnetic_order": "none"}, "notes_on_the_results": {"notes": ["Spin–orbit coupling doesn't change the gap in r²SCAN on this structure, and so is taken not to change HSE06's.", "The remaining notes are on the crystal's structure and ground state.", "The crystal lies 128 meV per atom above another structure of this formula, a measured one (COD 2300296) in space group P2_1/c."]}, "run_times": {"this_property": ["HSE06 single point with band energies (9 atoms, 45 k-points, bands at 6 k-points): 7 s on 16 vCPUs (AMD EPYC).", "r²SCAN+SOC single point with band energies (9 atoms, 72 k-points, with a search for the band edges over many further k-points): 16 s on 16 vCPUs (Intel Xeon).", "Together these used 6.1 vCPU-minutes.", "Of these, the runs added for a study of the band edges with spin–orbit coupling (methods run: r²SCAN+SOC) used 4.3 vCPU-minutes.", "A calculation may also rest on runs that weren't added for it."]}}